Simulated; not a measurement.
{"formula": "ScRu2Ga2", "space_group": "P4/mbm", "property": "Bader charges", "method": {"name": "r²SCAN, with Bader's analysis of the density", "program": "our DFT code", "known_error": "In our tests on over 100 crystals, our DFT code's and VASP's mean charges of an element differed by 0.01 e in the median, and by about 0.3 e at most, in perchlorates, where our DFT code's match a calculation with all the electrons."}, "notes": ["A Bader charge is not an oxidation state: in a salt it's usually smaller, and in an alloy it also counts how the atoms share the space.", "Our own script averages the atoms' charges, and gives any maximum of the density on a bond between two like atoms of a non-metal or metalloid to those atoms.", "Electrons between the atoms, as in an electride, count as an atom's unless the density has a maximum there."], "structure": {"cell": {"a": 7.075, "c": 3.022}, "sites": [["Sc", "2a", 0, 0, 0], ["Ru", "4h", 0.1676, 0.6676, 0.5], ["Ga", "4g", 0.3709, 0.8709, 0]], "relaxed_in": "r²SCAN", "starting_structure": "a calculated one from the Open Quantum Materials Database"}, "values": {"mean_charges_e": {"Sc": 1.54, "Ru": -0.9, "Ga": 0.13}, "mean_basin_volumes_Å3": {"Sc": 10.8, "Ru": 19.6, "Ga": 12.8}}, "ground_state": {"method": "r²SCAN", "program": "our DFT code", "energy_above_hull_meV_per_atom": 18, "magnetic_order": "none"}, "run_times": {"this_property": ["Our DFT code, r²SCAN single point with Bader charges (10 atoms, 550 k-points): 30 s on 4 vCPUs (AMD EPYC)."]}}